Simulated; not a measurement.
{"formula": "BeTe", "space_group": "F-43m", "property": "a U for most anions' p and metals' d shells, and the gap", "method": {"name": "ACBN0, starting from the crystal as relaxed in r²SCAN", "program": "Octopus 16.4; Quantum ESPRESSO 7.5", "run_in": "PBEsol+U by ACBN0", "as_run": ["Octopus calculated a U, less its J, for each shell below, from its own orbitals and occupations by ACBN0, self-consistently in PBEsol, without spin or spin–orbit coupling and with no atom moved."], "by_quantity": ["band gap: PBEsol with ACBN0's U's"], "in_general": "ACBN0 gives most anions' p shells and most metals' filled or filling d shells a U, from their Hartree–Fock energy, self-consistently in PBEsol without spin–orbit coupling. Its orbitals aren't orthogonalised, which can change gaps by 1 eV. A magnet starts from its ground state's order, and its orbitals' states aren't searched. On 67 crystals, four magnetic, our tests missed measured gaps by 0.5 eV on average, and by up to 2.4. Octopus calculates the U's and the bands, and Quantum ESPRESSO checks the gap with the same U's. Our own scripts read the gaps from them."}, "notes": ["Octopus calculated a U, less its J, for each shell below, from its own orbitals and occupations by ACBN0, self-consistently in PBEsol, without spin or spin–orbit coupling and with no atom moved.", "Hubbard U: Te 5p 4.33 eV. No other shell gets one. A state counts towards a U by its share on that shell, so the U is smaller, often by half, where the shell's band mixes with another.", "The band edges were sought on the k-mesh, and at the ground state's own edges and nearest valleys."], "structure": {"cell": {"a": 5.658}, "sites": [["Be", "4a", 0, 0, 0], ["Te", "4c", 0.25, 0.25, 0.25]], "relaxed_in": "r²SCAN", "starting_structure": "a calculated one from the Materials Project"}, "values": {"band_gap_by_ACBN0_in_eV": 2.88, "mean_U_of_the_most_electronegative_anion's_p_shell_by_ACBN0_in_eV": 4.3}, "notes_on_the_results": {"notes": ["Band gap: those U's give 2.88 eV (Quantum ESPRESSO, which checks it, gives 2.91 eV). It is indirect, and the least direct one is 4.47 eV. In plain PBEsol, on the same structure, the gap is 1.90 eV."]}, "run_times": {"this_calculation": ["Octopus, PBEsol ACBN0 self-consistent DFT+U ground state with a second run without U (2 atoms, 4×4×4 k-mesh, 24×24×24 real-space grid): 51 s on 16 vCPUs (Intel Xeon)."]}}